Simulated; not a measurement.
{"formula": "Hf4MoS", "space_group": "C2/m", "property": "Bader charges", "method": {"name": "r²SCAN, with Bader's analysis of the density", "program": "our DFT code", "known_error": "In our tests on over 100 crystals, our DFT code's and VASP's mean charges of an element differed by 0.01 e in the median, and by about 0.3 e at most, in perchlorates, where our DFT code's match a calculation with all the electrons."}, "notes": ["Sites are numbered by element in the order of the structure's list, and are given only where an element's atoms differ by 0.05 e or more.", "A Bader charge is not an oxidation state: in a salt it's usually smaller, and in an alloy it also counts how the atoms share the space.", "Our own script averages the atoms' charges, and gives any maximum of the density on a bond between two like atoms of a non-metal or metalloid to those atoms.", "Electrons between the atoms, as in an electride, count as an atom's unless the density has a maximum there.", "The values leave out spin–orbit coupling."], "values": {"mean_charges_e": {"Hf": 0.86, "Mo": -1.7, "S": -1.73}, "charges_of_unlike_sites_e": {"Hf1": 0.7, "Hf2": 1.02}, "mean_basin_volumes_Å3": {"Hf": 18.5, "Mo": 25.5, "S": 20.3}}, "structure": {"cell": {"a": 11.335, "b": 3.413, "c": 8.121, "beta": 130.24}, "sites": [["Hf", "4i", 0.2611, 0, 0.8577], ["Hf", "4i", 0.4231, 0, 0.6516], ["Mo", "2a", 0, 0, 0], ["S", "2c", 0, 0, 0.5]], "relaxed_in": "r²SCAN", "starting_structure": "a calculated one from the Alexandria database"}, "ground_state": {"method": "r²SCAN", "program": "our DFT code", "energy_above_hull_meV_per_atom": 59, "magnetic_order": "none"}, "run_times": {"this_property": ["Our DFT code, r²SCAN single point with Bader charges (6 atoms, 756 k-points): 65 s on 4 vCPUs (AMD EPYC)."]}}